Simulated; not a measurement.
{"formula": "Fe2Pd5Zn", "space_group": "Pbam", "property": "magnetic ground state among collinear orders", "method": {"name": "r²SCAN", "program": "dft", "known_error": "On metals of V to Ni other than oxides and halides in our tests, it told rightly whether a magnet has a net moment or is an antiferromagnet in 82 of 96, made strong magnets' net moments 14% too large on average, and gave moments to 13 of 22 that have no magnetic order. Its competing phases and elements may have used any of our builds. Put on one zero, their energies agreed within 0.13 meV per atom in nine of ten, but about one magnetic run in fifty ended in another state."}, "notes": ["The moments are spins alone, and a site's is that within a sphere whose radius is about 0.4 of its atom's shortest bond.", "A label such as Pd2 counts that element's sites, in the structure's order.", "r²SCAN puts the magnetic metals Cr, Fe and Co too low in energy beside many of their compounds, so one that has been made can seem unstable, most of all where that element is among its competing phases.", "Plain r²SCAN's moments in the antiferromagnetic metals that we tested were about right where the measured ones are large, but 1 to 2 μB too high where those are about 2 μB or less. Plain r²SCAN also gives moments, small or large, to many metals that have no magnetic order."], "caution": "Some of these results are doubtful; see the notes after them.", "structure": {"cell": {"a": 5.356, "b": 10.551, "c": 4.011}, "sites": [["Fe", "4g", 0.1915, 0.1355, 0], ["Pd", "2b", 0, 0, 0.5], ["Pd", "4g", 0.198, 0.3877, 0], ["Pd", "4h", 0.0699, 0.7414, 0.5], ["Zn", "2d", 0, 0.5, 0.5]], "relaxed_in": "r²SCAN", "starting_structure": "a calculated one from the Alexandria database"}, "values": {"magnetic_order": "antiferromagnetic", "kind_of_order_is_decided_in_this_method": true, "net_moment_μB_per_formula_unit": 0.0, "site_moments_μB": {"Fe": [3.5, -3.5], "Pd2": [0.18, -0.18]}, "list_of_orders": [{"order": "the ground state's order (spins opposed in none of the Fe–Fe pairs at 3.50 Å, none at 3.61 Å and all at 4.04 Å)", "energy_meV_per_magnetic_atom": -87}, {"order": "spins opposed in all of the Fe–Fe pairs at 3.50 Å, half at 3.61 Å and none at 4.04 Å", "energy_meV_per_magnetic_atom": -65}, {"order": "spins opposed in none of the Fe–Fe pairs at 3.50 Å, half at 3.61 Å and all at 4.04 Å", "energy_meV_per_magnetic_atom": -60}, {"order": "spins opposed in all of the Fe–Fe pairs at 3.50 Å, all at 3.61 Å and none at 4.04 Å", "energy_meV_per_magnetic_atom": -47}, {"order": "parallel spins", "energy_meV_per_magnetic_atom": 0}]}, "ground_state": {"method": "r²SCAN", "program": "dft", "energy_above_hull_meV_per_atom": 3}, "notes_on_the_results": {"notes": ["By their coarse meshes of k-points, the list's energies can be several meV off.", "Spins are parallel out to 3.61 Å, and opposed in all of the Fe–Fe pairs at 4.01 Å and in none at 4.37 Å. The spins form alternating (001) layers, 4.0 Å apart.", "This is the lowest state found from 15 collinear starts. The list's distances and energies, per Fe, are from rougher runs with fewer k-points, on the structure relaxed from parallel spins. With the two compared states relaxed and with the full k-points, this state lies 88 meV per Fe below parallel spins. The list leaves out further states, from −45 up."]}}